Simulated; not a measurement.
{"formula": "TiO2", "space_group": "C2/m", "property": "point defect", "of": {"defect": "C on O's site", "site": ["O", "4i", 0.264, 0, 0.1531]}, "method": {"name": "DD-RSH-CAM supercell at one k-point, with the atoms held where r²SCAN left them after a search in PBEsol, and corrected for its size", "program": "VASP 6.6.1, with our DFT code for the band gap and the permittivities, and pydefect 0.10.1 for the correction", "known_error": "Four deep acceptors' levels were 0.4 to 1.2 eV deeper than measured."}, "notes": ["The remaining notes are on the crystal's structure and ground state.", "In a wide-gap oxide of Ti, V, Nb, Ta, Mo or W, the gap in r²SCAN is typically 0 to 15% below the measured edge of absorption, by our tests."], "caution": "Some of these results are doubtful; see the notes after them.", "structure": {"cell": {"a": 12.187, "b": 3.733, "c": 6.561, "beta": 107.01}, "sites": [["Ti", "4i", 0.1007, 0, 0.2097], ["Ti", "4i", 0.1944, 0, 0.7827], ["O", "4i", 0.0583, 0, 0.8705], ["O", "4i", 0.133, 0, 0.5036], ["O", "4i", 0.264, 0, 0.1531], ["O", "4i", 0.3615, 0, 0.7942]], "relaxed_in": "r²SCAN", "starting_structure": "a calculated one from the Materials Project"}, "values": {"host_band_gap_eV": 5.48, "stable_charges": [4, -2], "further_charges_may_be_stable": true, "transition_levels": [{"charges": "+4/-2", "above_valence_band_eV": 3.71, "below_conduction_band_eV": 1.77}]}, "ground_state": {"method": "r²SCAN", "program": "our DFT code", "energy_above_hull_meV_per_atom": 0, "magnetic_order": "none"}, "notes_on_the_results": {"notes": ["Charges from +4 to −2 were calculated, in a supercell of 96 atoms whose images lie 9.9 Å apart. There, at one mean-value k-point, away from Γ, VASP relaxed 25 defect structures with PBEsol, and then, with r²SCAN, the best at each charge that the defect held. A relaxation stops, often at its first step in the second functional, once it is predicted to gain under 4 meV more in the first or 8 meV in the second, and that gain is counted. One that runs out of steps may have up to 50 meV left. The size correction (after Kumagai and Oba) uses a static permittivity of 26 to 32 by axis. Of three sites it is on the one that is lowest at a charge of −2, by 0.51 and 1.47 eV in PBEsol. Its other charges were started only there, and on another site its levels may differ. Of the four sites that O has, only three were calculated.", "VASP then ran DD-RSH-CAM on eight of the defect's structures and on the perfect cell, with the atoms held. Those are the states that were stable in r²SCAN or might become so, and the hybrid hasn't tested any other charge. The valence-band top is the perfect cell's highest level, moved by r²SCAN's step from its k-point to the true top, and the gap of 5.5 eV is DD-RSH-CAM's by our DFT code. DD-RSH-CAM's share of exact exchange falls from 100% at short range to 18% at long range, which is the inverse of the crystal's electronic permittivity, and is half way between at 0.3 Å. Where a band edge is made of d levels whose shell isn't full, DD-RSH-CAM's gap can be far too wide: by 1 to 3 eV in the monoxides from MnO to NiO (Liu et al., 2020, J. Phys.: Condens. Matter 32, 015502). In our tests it is 0.7 eV too wide in TiO₂, whose shell is empty, and in LiCoO₂, whose cobalt has no moment, it is 6.5 eV where HSE06 gives 4.2.", "As the Fermi level rises through the gap, the defect's charge goes from +4 to −2. (+4/−2) lies 3.71 eV above the valence-band top and 1.77 eV below the conduction-band bottom. It takes more than one electron at once (negative U), and there the charge +3 lies 0.28 eV higher, +2 lies 0.45 eV higher, +1 lies 0.26 eV higher, 0 lies 0.72 eV higher and −1 lies 0.52 eV higher.", "Counting from the valence-band top, the study from r²SCAN's energies, in HSE06's gap of 4.4 eV, has (+4/−2) at 2.95 eV. That puts (+4/−2) 1.43 eV below HSE06's conduction-band bottom.", "At a charge of −2, it has 4 Ti at 1.94 to 2.13 Å, where O had 4 Ti at 1.95 to 2.33 Å. At a charge of +4, it has 3 O at 1.38 to 1.42 Å, where O had 4 Ti at 1.95 to 2.33 Å (of which 4 Ti are now 2.51 to 4.07 Å away), and lies 1.8 Å off the site.", "At a charge of +3, DD-RSH-CAM leaves a force of 1.3 eV/Å, net of any in the perfect cell, on an atom of a localised state that misses being stable by 0.28 eV, so that state might gain up to some tenths of an eV by relaxing.", "No charge more positive than +4 was calculated, though it may reach one, so a level may be missing. Only the nearest neighbours are listed, so longer bonds may be left out.", "Another form of this crystal is 2 meV per atom lower, so this one may be unstable to a distortion that this supercell can't hold."]}, "run_times": {"this_property": ["Our DFT code, r²SCAN DFPT permittivity and Born charges with their ground state (12 atoms, 72 k-points, further k-points of its own for the field's response): 15 s on 16 vCPUs (Intel Xeon).", "Our DFT code, RPA@r²SCAN dielectric matrix at one q-point with its ground state (12 atoms, 6 k-points, 1,281 empty bands, 150 eV screening cutoff): 19 s on 16 vCPUs (AMD EPYC).", "Our DFT code, DD-RSH-CAM single point (12 atoms, 36 k-points): 31 s on 16 vCPUs (AMD EPYC).", "Our DFT code, DD-RSH-CAM's screened stand-in single point with band energies (12 atoms, 36 k-points, bands at 6 k-points): 70 s on 16 vCPUs (AMD EPYC).", "Our DFT code, r²SCAN single point (12 atoms, 72 k-points): 7 s on 4 vCPUs (AMD EPYC).", "Our DFT code, HSE06 single point with band energies (12 atoms, 36 k-points, bands at 6 k-points): 52 s on 16 vCPUs (AMD EPYC).", "Our DFT code, r²SCAN single point with band energies (12 atoms, 135 k-points, bands at 4 k-points): 7 s on 4 vCPUs (AMD EPYC).", "Our DFT code, r²SCAN DFPT Γ-point phonons, permittivity and Born charges with their ground state (12 atoms, 72 k-points, further k-points of its own for the field's response): 17 s on 16 vCPUs (AMD EPYC).", "pydefect, finite-size charge corrections, 38 runs: 2 to 6 s each on 4 vCPUs, summing to 1.7 min.", "Its runs, timed or not, include those on the perfect crystal, and the semilocal search for the defect's structures."]}}